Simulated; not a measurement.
{"formula": "Na3VO3S", "space_group": "R3c", "property": "second-order optical susceptibility", "method": {"name": "r²SCAN perturbation theory to third order, for the electrons at low frequency with the ions held", "program": "The DFT code, with our own scripts for the figures over directions", "known_error": "In our tests on 17 crystals with gaps over 1.5 eV in r²SCAN, a main entry was typically 15% from the one measured with infrared light and at worst 3 times it, in NaNO₂, and small entries were far rougher."}, "notes": ["The response has local fields but no excitons, and keeps r²SCAN's own gap, which is about 3.4 eV on its k-mesh, though a mesh can miss the band edges.", "d is half of χ⁽²⁾, in Voigt's notation with x along a and z along c. Symmetry, and Kleinman's at low frequency, gives the entries that aren't listed, and all change sign in the inverted crystal.", "A powder's d is Kurtz and Perry's root mean square over orientations, which ignores phase matching. The largest d is a size, without its sign.", "Miller's ratio is the powder's d over the cube of the mean linear susceptibility.", "The remaining notes are on the crystal's structure and ground state.", "In a chromate or an alkali metal's vanadate, the gap in r²SCAN can be too wide, as four were by 15 to 23% in our tests."], "values": {"powder_d_pm_per_V": 3.98, "largest_d_with_pump_and_harmonic_polarised_alike_pm_per_V": 5.59, "light_polarised_for_that_d": "along c", "d_pm_per_V": {"d33": 5.59, "d31": -4.0, "d22": -0.77}, "refractive_indices_for_light_polarised": {"across c": 1.719, "along c": 1.864}, "miller_ratio_pm_per_V": 0.413}, "structure": {"cell": {"a": 8.51, "c": 12.164}, "sites": [["Na", "18b", -0.0003, 0.309, 0], ["V", "6a", 0, 0, 0.2176], ["O", "18b", 0.0002, 0.1888, 0.1742], ["S", "6a", 0, 0, 0.4009]], "relaxed_in": "r²SCAN", "starting_structure": "a calculated one from the Materials Project"}, "ground_state": {"method": "r²SCAN", "program": "dft", "energy_above_hull_meV_per_atom": 0, "magnetic_order": "none"}, "run_times": {"this_property": ["r²SCAN DFPT Raman tensors and χ⁽²⁾ with their ground state (16 atoms, 3×3×3 k-mesh, further k-points of its own for the field's response): 23 s on 16 vCPUs (AMD EPYC)."]}}